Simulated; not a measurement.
{"formula": "Y6InP2S3", "space_group": "C2/m", "property": "Bader charges", "method": {"name": "r²SCAN, with Bader's analysis of the density", "program": "our DFT code", "known_error": "In our tests on over 100 crystals, our DFT code's and VASP's mean charges of an element differed by 0.01 e in the median, and by about 0.3 e at most, in perchlorates, where our DFT code's match a calculation with all the electrons."}, "notes": ["Sites are numbered by element in the order of the structure's list, and are given only where an element's atoms differ by 0.05 e or more.", "A Bader charge is not an oxidation state: in a salt it's usually smaller, and in an alloy it also counts how the atoms share the space.", "Our own script averages the atoms' charges, and gives any maximum of the density on a bond between two like atoms of a non-metal or metalloid to those atoms.", "Electrons between the atoms, as in an electride, count as an atom's unless the density has a maximum there."], "structure": {"cell": {"a": 17.638, "b": 3.969, "c": 8.177, "beta": 103.17}, "sites": [["Y", "4i", 0.1702, 0, 0.5778], ["Y", "4i", 0.1711, 0, 0.0936], ["Y", "4i", 0.4982, 0, 0.7318], ["In", "2a", 0, 0, 0], ["P", "4i", 0.332, 0, 0.6634], ["S", "2c", 0, 0, 0.5], ["S", "4i", 0.3318, 0, 0.1692]], "relaxed_in": "r²SCAN", "starting_structure": "a calculated one from the Alexandria database"}, "values": {"mean_charges_e": {"Y": 1.76, "In": -1.8, "P": -2.0, "S": -1.59}, "charges_of_unlike_sites_e": {"Y1": 1.82, "Y2": 1.78, "Y3": 1.69}, "mean_basin_volumes_Å3": {"Y": 15.7, "In": 36.6, "P": 30.8, "S": 28.7}}, "ground_state": {"method": "r²SCAN", "program": "our DFT code", "energy_above_hull_meV_per_atom": 81, "magnetic_order": "none"}, "run_times": {"this_property": ["Our DFT code, r²SCAN single point with Bader charges (12 atoms, 405 k-points): 15 s on 16 vCPUs (AMD EPYC)."]}}